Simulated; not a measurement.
{"formula": "BaZnCl4", "space_group": "Pbcn", "property": "Seebeck coefficient against doping and temperature", "of": {"carriers": "electrons"}, "method": {"name": "Boltzmann equation at a constant relaxation time, on r²SCAN's bands with spin–orbit coupling and without rVV10", "program": "The DFT code and BoltzTraP2 26.3.1", "known_error": "In our only tests with gaps over 1 eV in r²SCAN, on three oxides and TiCoSb, whose gaps reach 2.2 eV, it fell short of all 14 measured coefficients, typically by a third. Our checks add no k-points between the lines that a note describes, so a value can occasionally be off by several times what they show, above all where many bands cross near an edge, as in a supercell."}, "notes": ["Each mass is that of one parabolic band with as many electrons and the same conductivity or Seebeck coefficient.", "The values without an axis are for grains of all orientations side by side.", "While one sign of carrier conducts, the coefficient depends on how the relaxation time changes with energy, and not on its length. The second set of values has scattering in proportion to the density of states, which in doped crystals missed measurements by more, nearly always falling short, and sometimes had the wrong sign.", "Doping only moves the Fermi level in the static crystal's bands, which is crude at 10²¹ per cm³. Phonon drag and polarons are left out, and whether the crystal can be so doped or so heated isn't calculated.", "The remaining notes are on the crystal's structure and ground state.", "The gap of a halide in r²SCAN+rVV10 is typically 25 to 35% too narrow, by our tests."], "values": {"net_doping_per_cm3": [1e+18, 1e+19, 1e+20, 1e+21], "seebeck_coefficient_microvolt_per_K": {"300 K": [-408, -218, -77, -53], "600 K": [-521, -326, -165, -81], "900 K": [-609, -413, -234, -101]}, "seebeck_coefficient_with_scattering_by_density_of_states_microvolt_per_K": {"300 K": [-359, -171, -31, -5], "600 K": [-444, -249, -73, 17], "900 K": [-507, -310, -124, 3]}, "seebeck_coefficient_by_axis_microvolt_per_K": {"a": {"300 K": [-412, -221, -85, -58], "600 K": [-536, -343, -186, -85], "900 K": [-629, -433, -253, -105]}, "b": {"300 K": [-408, -217, -72, null], "600 K": [-504, -308, -135, -26], "900 K": [-569, -372, -187, -43]}, "c": {"300 K": [-404, -213, -69, -68], "600 K": [-513, -319, -160, -103], "900 K": [-611, -415, -240, -124]}}, "conductivity_over_relaxation_time_1e18_per_ohm_m_s": {"300 K": [0.053, 0.52, 4.6, 27], "600 K": [0.046, 0.45, 4.0, 24], "900 K": [0.035, 0.35, 3.2, 21]}, "conductivity_over_relaxation_time_by_axis_1e18_per_ohm_m_s": {"a": {"300 K": [0.066, 0.66, 6.1, 50], "600 K": [0.061, 0.61, 5.7, 43], "900 K": [0.052, 0.52, 4.9, 36]}, "b": {"300 K": [0.049, 0.48, 4.2, 12], "600 K": [0.04, 0.4, 3.3, 11], "900 K": [0.027, 0.27, 2.3, 9.0]}, "c": {"300 K": [0.043, 0.42, 3.4, 18], "600 K": [0.035, 0.34, 2.9, 18], "900 K": [0.027, 0.26, 2.4, 16]}}, "fermi_level_above_the_conduction_band_bottom_eV": {"300 K": [-0.06, 0.01, 0.13, 0.33], "600 K": [-0.18, -0.05, 0.1, 0.32], "900 K": [-0.34, -0.16, 0.04, 0.29]}, "conductivity_mass_in_electron_masses": {"300 K": [0.54, 0.54, 0.62, 1.1], "600 K": [0.62, 0.63, 0.71, 1.2], "900 K": [0.8, 0.81, 0.88, 1.4]}, "seebeck_mass_in_electron_masses": {"300 K": [0.52, 0.52, 0.58, 1.8], "600 K": [0.62, 0.63, 0.76, 1.4], "900 K": [0.82, 0.83, 0.92, 1.2]}, "highest_power_factor_over_relaxation_time_1e10_W_per_m_K2_s": {"300 K": 8.1, "600 K": 17, "900 K": 24}, "doping_at_that_power_factor_per_cm3": {"300 K": 8e+20, "600 K": 6e+20, "900 K": 5e+20}, "seebeck_coefficient_at_that_power_factor_microvolt_per_K": {"300 K": -60, "600 K": -101, "900 K": -140}, "with_a_coefficient_of_at_least_100_microvolt_per_K": {"highest_power_factor_over_relaxation_time_1e10_W_per_m_K2_s": {"300 K": 2.9}, "doping_at_that_power_factor_per_cm3": {"300 K": 3e+19}, "seebeck_coefficient_at_that_power_factor_microvolt_per_K": {"300 K": -132}}, "gap_of_these_bands_eV": 5.43}, "structure": {"cell": {"a": 6.487, "b": 15.28, "c": 6.755}, "sites": [["Ba", "4c", 0, 0.1291, 0.25], ["Zn", "4c", 0, 0.3897, 0.25], ["Cl", "8d", 0.1425, 0.299, 0.0189], ["Cl", "8d", 0.2458, 0.037, 0.9071]], "relaxed_in": "r²SCAN+rVV10", "starting_structure": "a measured one from the Crystallography Open Database"}, "ground_state": {"method": "r²SCAN+rVV10", "program": "dft", "energy_above_hull_meV_per_atom": 0, "magnetic_order": "none"}, "notes_on_the_results": {"notes": ["The bands have a gap of 5.43 eV, against a gap of 5.44 eV without spin–orbit coupling.", "The sums count the calculated bands' states within 1.2 eV of the band edges, with BoltzTraP2's limit on the Fermi function's argument (fd._FD_XMAX) set to 60. For the second set, our script finds the mean squared velocity at each energy in bins of 0.005 meV, on up to eight randomly shifted k-meshes.", "BoltzTraP2 interpolated the bands from 297 k-points that symmetry leaves distinct, and misses further points near the edges by about 2 meV. The crystal's lattice planes lie up to 15.3 Å apart, so each k-point near a band edge was put on a line of 16 across the zone, at right angles to those planes. As a check, the sums were repeated with lines of half as many, and with a Fourier series that is smoother from one line to the next, each time with other random shifts. That changes the given tables of Seebeck coefficients and conductivities by 5% or less, with a coefficient's size taken as at least 86 μV/K and at most 500. Any that it changes by over 5%, or doesn't give, is null, as is an axis's coefficient wherever its conductivity is. So is any mass or power factor that rests on one, or itself changes by over 10%, or whose best doping isn't settled.", "The highest power factor is sought among the dopings of 10¹⁷ to 10²¹ per cm³ that give the coefficient the carriers' own sign, and leave the Fermi level within 0.5 eV of the gap. At 300 K its coefficient is under 100 μV/K in size, so the carriers' own conduction of heat would leave a poor thermoelectric."]}, "run_times": {"this_property": ["r²SCAN single point (24 atoms, 18 k-points): 16 s on 4 vCPUs (AMD EPYC).", "r²SCAN single point (24 atoms, 60 k-points): 12 s on 16 vCPUs (AMD EPYC).", "r²SCAN single point with band energies (24 atoms, 18 k-points, bands at 36 k-points): 19 s on 16 vCPUs (AMD EPYC).", "r²SCAN single point with band energies (24 atoms, 18 k-points, bands at 4 k-points): 19 s on 4 vCPUs (AMD EPYC).", "r²SCAN+SOC single point with band energies, 3 runs (24 atoms, 18 k-points): from 48 s (bands at 29 k-points) to 75 s (bands at 61 k-points) on 16 vCPUs (Intel Xeon), summing to 2.9 min.", "r²SCAN+SOC single point with band energies, 2 runs (24 atoms, 18 k-points): 1.7 min (bands at 111 k-points) and 4.7 min (bands at 112 k-points) on 16 vCPUs (Intel Xeon).", "BoltzTraP2, band interpolation and Boltzmann transport, 3 runs (24 atoms, 35 bands): from 23 s (160 irreducible k-points) to 34 s (297 irreducible k-points) on 4 vCPUs (AMD EPYC), summing to 91 s.", "Together these used 2.8 vCPU-hours."]}}